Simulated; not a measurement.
{"formula": "ScZrTi2N4", "space_group": "P2/m", "property": "optical response and colour of a metal", "method": {"name": "r²SCAN", "program": "dft", "known_error": "In our tests on 21 metals, its reflectance near 633 nm missed the measured one by 4 percentage points in the median, but by 19 to 28 in copper, TiN and AuAl₂, and in an earlier test by 38 in VN."}, "notes": ["The spectrum is that of independent particles, without local fields or spin–orbit coupling. The free electrons' damping isn't calculated, but taken as 0.1 eV. The transitions between bands are smeared by 0.1 eV, and their lifetimes, which would smooth peaks and dips, are left out.", "A reflectance is a flat surface's at normal incidence, and the colour is that of its mirror reflection in daylight. They and ε are means over polarisations. The film is free-standing and has that mean ε, and the sunlight is AM1.5G. The sphere is far smaller than the wavelength, and a value for a range is a mean over photon energy. The dip is the lowest clear local minimum from 390 to 750 nm, and its place is only rough.", "The lowest plasmon is taken as the first energy at which ε₁ rises through zero with an ε₂ under 2, or under 5 if that zero is sharp. The strongest peak of energy loss can lie far higher. Over 8 eV ε₁ often grazes zero, so the plasmon can be many eV wide, and another zero could have counted. Its energy hasn't been tested against measurement."], "structure": {"cell": {"a": 5.366, "b": 3.103, "c": 5.374, "beta": 109.4}, "sites": [["Sc", "1a", 0, 0, 0], ["Zr", "1f", 0, 0.5, 0.5], ["Ti", "1e", 0.5, 0.5, 0], ["Ti", "1g", 0.5, 0, 0.5], ["N", "2m", 0.2643, 0, 0.757], ["N", "2n", 0.2632, 0.5, 0.2528]], "relaxed_in": "r²SCAN", "starting_structure": "a calculated one from the Alexandria database"}, "values": {"unscreened_plasma_energy_of_free_electrons_eV": 6.03, "least_unscreened_plasma_energy_over_polarisations_eV": 5.93, "polarisation_of_plasmon_and_onset": "none, as they are those of the mean ε", "lowest_plasmon_eV": 14.81, "interband_onset_eV": null, "reflectance_percent": {"450 nm": 14, "550 nm": 57, "633 nm": 77, "650 nm": 79}, "permittivity_at_633_nm": {"ε1": -6.5, "ε2": 2.8}, "dip_in_reflectance": {"wavelength_nm": 420, "reflectance_percent": 14}, "interband_ε2": {"0.5 eV": 56, "0.75 eV": 26, "1 eV": 10, "1.25 eV": 5.3, "1.5 eV": 3.4, "2 eV": 2.3, "3 eV": 2.5, "5 eV": 6.8}, "plasmonic_quality_−ε1/ε2_at_633_nm": 2.3, "colour_CIELAB": {"L*": 79, "a*": 8, "b*": 55, "C*": 55}, "sunlight_absorbed_by_an_opaque_piece_percent": 30, "daylight_through_a_10_nm_film_percent": 74, "width_of_hyperbolic_range_eV": 0.0, "absorption_of_a_small_sphere_in_water_um2_per_um3": {"400 to 700 nm": 43, "700 to 1350 nm": 3.2}, "mean_interband_ε2_from_800_to_2500_nm": 17}, "ground_state": {"method": "r²SCAN", "program": "dft", "energy_above_hull_meV_per_atom": 42, "magnetic_order": "none"}, "notes_on_the_results": {"notes": ["The free electrons' plasma energy is 6.03 eV (6.1 at 25° from a, 6.1 along b and 5.9 at 44° from c). The mean ε₁ first rises through zero at 2.54 eV, but with an ε₂ of 2.3 that is too damped to count as a plasmon. With such a loss a zero counts only if its width is under a fifth of its energy, and this one's width is 0.61 eV. The lowest zero that is sharp, or has little loss, is the plasmon at 14.81 eV.", "Up to 8 eV, the mean ε₂ of the transitions between bands has a local peak of 9.1 at 6.2 eV. It is already over 1 at 0.3 eV, the lowest energy that is looked at, so no onset is given. A clear window, in which it stays under 1 just above the plasmon, is looked for only where the plasmon lies under 5 eV.", "At 633 nm, depending on the polarisation, the reflectance runs from 73 to 79%, a contrast of 6 points.", "Between 0.5 and 5 eV, a small sphere of it in water absorbs with its most prominent peak at 2.19 eV, where its cross-section for each volume is 102 μm² per μm³ and ε is −3.2 + 2.0i for the polarisation that absorbs most. The sphere's plasmon needs ε₁ near −3.5 and a small ε₂.", "From 7.69 eV to 8 eV, the highest that is looked at, ε₁ is negative for one polarisation and positive for another, and that is the widest of several such stretches. But to count as hyperbolic it has to be larger in size than ε₂ in both, and no such range is 0.05 eV wide. Within that stretch it comes nearest at 7.99 eV, where ε is −0.20 + 7.3i at 7° from c and 0.65 + 7.5i nearly perpendicular to the bc plane."]}, "run_times": {"this_property": ["r²SCAN single point with independent-particle optics (8 atoms, 686 k-points, 85 bands, k·p interpolation between the k-points): 84 s on 4 vCPUs (AMD EPYC)."]}}